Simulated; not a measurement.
{"step": "CH3CH2C* → CH3CHC* + H*", "face": "TaSi₂(10-12)", "about": "Part of a network of reactions for the thermal atomic layer deposition of TaSi2 on itself. The slab was cut from the crystal at rev-vdW-DF2's lattice (a = 4.800, c = 6.586 Å), and is 7.6 Å thick, with its lowest 52% of atoms held and Si outermost. In rev-vdW-DF2 it had the lowest surface energy of 24 endings of 6 low-index faces that aren't polar, each in its smallest cell, at chemical potentials midway between those of the film's equilibria with its two neighbouring solids. In rev-vdW-DF2's tests of this slab with Cl, CO and an adatom, a finer k-mesh than the energies' moved an energy of adsorption by up to 0.009 eV (0.6%), a wider cell (where the site was the same) by 0.01 eV (0.7%), and more held layers by 0.06 eV (3.8%), where the percentages are of those energies' mean size.", "method": "Plane-wave PAW DFT in our DFT code. rev-vdW-DF2 made the structures and vibrations, from starts that learned potentials proposed, and r²SCAN+rVV10, optB88-vdW and RPBE are single points on those structures. optB88-vdW is close kin to rev-vdW-DF2, so their agreement shows little, and RPBE has no dispersion, so it binds large fragments too weakly. A star marks what is adsorbed. Each fragment is alone in its cell on a clean face, where a film that grows is crowded and rough. Energies are electronic, with no zero-point energy unless they say so. The slab is Ta27Si60, with its lowest 45 atoms held, in a cell of 1.53 nm² by 25 Å, with a dipole correction. Its k-mesh is 2×2 shifted for structures and 3×3 shifted for energies, which are extrapolated from a Gaussian smearing of 0.2 eV. Each energy had a search for lower electronic states. rev-vdW-DF2's also tested for a magnet, and the other methods have spin only where it found one. Wavenumbers are with the slab held still, so by the reduced mass the stretch of a bond to one of its atoms is too low, by up to about half where that atom is much the lighter. Reactants and products are each at their lowest found, and apart, from runs that aren't among those timed here. Atoms count as bonded within 1.22 times the sum of their covalent radii plus 0.1 Å, and hollows of different stacking aren't told apart.", "search": "The learned potential PET-MAD began 18 scans and 40 guesses with the bonds half made, and refined the lowest, which it also tried at 24 other places. Another learned potential climbed from 32 copies of the lowest tops. DFT tried 2 of the lowest paths, and a lower one may exist. Moves between sites and conformers are taken to be faster than the step. One calculator jumped between all these structures, which is the likely cause of any warning on its trajectory's energy.", "known_errors": ["Against 15 barriers of small molecules on Ru, Rh, Ir and NiAl, derived from measurements (three are those of functionals that match molecular beams, one of them RPBE), the mean absolute error was 0.41 eV (46% of the mean size) in rev-vdW-DF2, 0.50 (55%) in r²SCAN+rVV10, 0.35 (39%) in optB88-vdW and 0.16 (18%) in RPBE. On average rev-vdW-DF2 put the 7 from the gas 0.56 eV (77%) too low, the 5 splittings on the surface 0.29 eV (31%) too low and the 3 recombinations 0.28 eV (22%) too high. In rev-vdW-DF2, 29 differences between them of over 0.2 eV (0.87 on average) were 58% off, and 86% had the right sign. So rev-vdW-DF2 missed our pass mark (0.2 eV and 25%, with differences under 50% off and 85% right in sign). RPBE met it. Trends between faces are barely tested. No measured case had a halogen, a precursor or a large ligand, or was on Mo or a silicide.", "A random 162 steps were searched again on PET-MAD alone, about three times as hard and from another seed. In rev-vdW-DF2 its top was over 0.1 eV lower (about 14% of a typical barrier) in 24, and that much higher in 11. Only 10 of the lower ones were converged saddles that lead to the products, and those were at most 0.5 eV lower.", "As a test of the program alone, VASP made r²SCAN+rVV10 single points on the same structures for 1099 steps of smaller fragments without spin. Its barriers differed from our DFT code's by a mean 0.004 eV (0.6% of their mean size), and by at most 0.03."], "outcome": "The top is a saddle that was converged on DFT's forces, with a negative curvature along its mode. DFT relaxations from its two sides gave the structures before and after it. Those could stop at 0.05 eV/Å, so either may be a shelf and no true minimum.", "top_above_the_reactants_eV": {"rev-vdW-DF2": 0.75, "r²SCAN+rVV10": 0.81, "optB88-vdW": 0.82, "RPBE": 0.96, "range": "0.21 eV, 25% of their mean size (0.07 eV without RPBE)"}, "reaction_energy_eV": {"rev-vdW-DF2": 0.06, "r²SCAN+rVV10": 0.03, "optB88-vdW": 0.13, "RPBE": 0.27, "range": "0.24 eV, 196% of their mean size (0.10 eV without RPBE)", "signs": "too near zero to tell"}, "rates": {"about": "By transition-state theory, at kT/h over the highest in free energy of the top and the two sides, with no tunnelling, diffusion or count of equivalent paths. Where two fragments meet, a constant is per site, and is to be multiplied by both coverages. The adsorbate's atoms vibrate harmonically on a rigid slab, with imaginary modes and those under 50 cm⁻¹ raised to that, which understates the entropy of what is loosely bound.", "°C": [200, 300, 400], "forward": {"rev-vdW-DF2_zero_point_change_to_the_top_eV": -0.17, "rev-vdW-DF2_prefactor_over_the_top_at_300_°C_per_s": "3.9e+12", "log10_rate_constant_per_s": {"rev-vdW-DF2": [6.4, 7.5, 8.3], "r²SCAN+rVV10": [5.8, 7.0, 7.9], "optB88-vdW": [5.7, 7.0, 7.9], "RPBE": [4.2, 5.7, 6.8], "range": [2.2, 1.8, 1.5], "range_without_RPBE": [0.7, 0.5, 0.4]}}, "backward": {"rev-vdW-DF2_zero_point_change_to_the_top_eV": -0.04, "rev-vdW-DF2_prefactor_over_the_top_at_300_°C_per_s": "1.0e+13", "log10_rate_constant_per_s": {"rev-vdW-DF2": [6.0, 7.2, 8.2], "r²SCAN+rVV10": [5.1, 6.5, 7.6], "optB88-vdW": [6.1, 7.3, 8.2], "RPBE": [6.1, 7.3, 8.2], "range": [1.0, 0.8, 0.6], "range_without_RPBE": [1.0, 0.8, 0.6]}}}, "in_rev-vdW-DF2": {"apart": {"CH3CH2C*": "C to 2 Si and 1 Ta", "CH3CHC*": "C to 1 Si and 2 Ta; C to 1 Ta", "H*": "H to 1 Si and 1 Ta"}, "along_the_path": {"before": {"eV_against_the_top_on_the_structures_mesh": -0.34, "parting_C2–H3_Å": 1.17, "bonded": "C to 1 Si and 2 Ta; C to 1 Ta; H to 1 Ta"}, "top": {"eV_against_the_top_on_the_structures_mesh": 0.0, "parting_C2–H3_Å": 1.7, "bonded": "C to 1 Si and 2 Ta; C to 1 Ta; H to 1 Ta"}, "after": {"eV_against_the_top_on_the_structures_mesh": -0.12, "parting_C2–H3_Å": 2.3, "bonded": "C to 1 Si and 2 Ta; C to 1 Ta; H to 1 Si and 1 Ta"}}, "at_the_top": {"bonds_to_the_slab_Å": {"C1–Si(s)": [1.86], "C1–Ta(s)": [2.21, 2.26], "C2–Ta(s)": [2.53], "H3–Ta(s)": [1.87]}, "own_bonds_Å": {"C1–C2": 1.42, "C2–H4": 1.1, "C2–C5": 1.51, "C5–H6": 1.1, "C5–H7": 1.1, "C5–H8": 1.1}, "bader_charge_e": -1.54, "bader_charges_e": {"C1": -1.31, "C2": -0.07, "H3": -0.25, "H4": 0.03, "C5": 0.02, "H6": 0.01, "H7": 0.02, "H8": 0.01}, "work_function_eV": {"clean": 4.94, "with_it": 4.61}, "d_band_centre_of_the_bonded_atoms_when_clean_eV": 0.59, "largest_move_of_a_slab_atom_Å": 0.73, "wavenumbers_cm-1": "786i 97 140 196 253 306 380 466 548 600 915 942 1036 1068 1227 1348 1351 1422 1431 1584 2920 2938 2986 3010", "structure_Å": "C1 0.00 0.00 0.09; C2 0.89 0.28 1.16; H3 2.50 0.20 0.61; H4 1.03 1.34 1.42; C5 1.08 -0.67 2.32; H6 1.99 -0.44 2.90; H7 0.22 -0.58 3.00; H8 1.14 -1.71 1.98; Ta(s) -1.09 1.01 -1.54; Ta(s) 1.89 -0.10 -1.13; Si(s) -1.16 -1.43 -0.14"}}, "run_times": ["a search for a fragment's poses with the learned potential PET-MAD (95 atoms): 644 s on 16 vCPUs (Intel Xeon).", "a search for a step's saddles with the learned potential PET-MAD (95 atoms): 1,876 s on 16 vCPUs (Intel Xeon).", "rev-vdW-DF2 search for a saddle and its ends in our DFT code, with the learned potential PET-MAD choosing the steps, 2 runs (95 atoms): 560 to 845 s each on 16 vCPUs (Intel Xeon).", "rev-vdW-DF2 relaxation of a slab in our DFT code (87 atoms): 36 s on 16 vCPUs (AMD EPYC).", "rev-vdW-DF2 single point on a slab in our DFT code, with a search for lower electronic states, 3 runs (87 to 95 atoms): 24 to 328 s each on 16 vCPUs (AMD EPYC).", "r²SCAN+rVV10 single point on a slab in our DFT code, with a search for lower electronic states, 2 runs (87 to 95 atoms): 135 to 220 s each on 16 vCPUs (AMD EPYC).", "optB88-vdW single point on a slab in our DFT code, with a search for lower electronic states, 2 runs (87 to 95 atoms): 43 to 108 s each on 16 vCPUs (AMD EPYC).", "RPBE single point on a slab in our DFT code, with a search for lower electronic states, 2 runs (87 to 95 atoms): 48 to 59 s each on 16 vCPUs (AMD EPYC).", "searches for saddles and their ends with a learned potential, and not DFT (95 atoms): 14 s on one shared H100.", "rev-vdW-DF2 force constants of an adsorbate by finite differences in our DFT code, 2 runs (95 atoms): 628 to 715 s each on 16 vCPUs (Intel Xeon)."]}